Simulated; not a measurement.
{"series": "Fluorite oxides with 1 Mg on cation sites and 1 W on cation sites, in a cell of 32 formula units, stress-free", "what_changes": "the host", "about": "These values are gathered from the members' own records, and the series may have further members that aren't given here. A pair of members is compared in the methods that have both. The methods disagree on it if two put it in opposite orders, each by more than any stated margin, and it's otherwise too close to tell if one is within that margin. Signs are counted likewise. A percentage is null where the mean size is within the margin. Agreement between methods doesn't show that they're right.", "quantities": [{"quantity": "the monoclinic (P2₁/c) phase's energy over the polar phase's, in meV per formula unit", "methods_and_checks": ["DFT, from structures that the learned potential PET-MAD proposed. Each semilocal functional has its own relaxations, and any other method is a single point on those of r²SCAN+rVV10. The nearest checks against measurements follow, for r²SCAN+rVV10. The tetragonal phase's energy over the monoclinic's at 0 K, against the heats of that change in hot HfO2 and ZrO2: 28% too high on 2 values (mark 30%); the change is 98% off. This missed our marks. Whether the dopants with which one lab found a high remanent polarisation (Y, La, Sr, Ba, Nd, Sm and Er) favour polar over monoclinic HfO2, at 6.25%, more than those with a low one (Al, Ga, In, Mg, Co and Ni): 42 of 42 pairs go the right way. This met our marks. The order within either group wasn't tested. Which way HfO2's phases move with more Y, Sr, Ba, Mg or Ce, against experiment: 5 of 6 go the right way. This met our marks. The wrong one is Mg's."], "members": [{"member": "Hf0.5Zr0.5O2", "r²SCAN+rVV10": -36.6, "r²SCAN": -52.5, "PBEsol": -53.5, "LDA": -41.9, "HSE06": -62.2}, {"member": "HfO2", "r²SCAN+rVV10": -42.8, "r²SCAN": -59.4, "PBEsol": -58.5, "LDA": -47.9, "HSE06": -66.9}, {"member": "ZrO2", "r²SCAN+rVV10": -32.9, "r²SCAN": -48.2, "PBEsol": -50.5, "LDA": -38.0, "HSE06": -59.4}], "agreement": {"margin": 2.0, "all methods": {"on_each_member's_sign": {"agree": 3, "disagree": 0}, "on_each_pair's_order": {"agree": 3, "disagree": 0}}, "r²SCAN against r²SCAN+rVV10": {"on_each_member's_sign": {"agree": 3, "disagree": 0}, "on_each_pair's_order": {"agree": 3, "disagree": 0}, "mean_difference": -15.9, "mean_absolute_difference_as_percent_of_the_mean_size": 42.6, "mean_absolute_difference_in_changes_between_members_as_percent_of_their_mean_size": 13.1}, "PBEsol against r²SCAN+rVV10": {"on_each_member's_sign": {"agree": 3, "disagree": 0}, "on_each_pair's_order": {"agree": 3, "disagree": 0}, "mean_difference": -16.7, "mean_absolute_difference_as_percent_of_the_mean_size": 44.7, "mean_absolute_difference_in_changes_between_members_as_percent_of_their_mean_size": 19.2}, "LDA against r²SCAN+rVV10": {"on_each_member's_sign": {"agree": 3, "disagree": 0}, "on_each_pair's_order": {"agree": 3, "disagree": 0}, "mean_difference": -5.17, "mean_absolute_difference_as_percent_of_the_mean_size": 13.8, "mean_absolute_difference_in_changes_between_members_as_percent_of_their_mean_size": 2.0}, "HSE06 against r²SCAN+rVV10": {"on_each_member's_sign": {"agree": 3, "disagree": 0}, "on_each_pair's_order": {"agree": 3, "disagree": 0}, "mean_difference": -25.4, "mean_absolute_difference_as_percent_of_the_mean_size": 67.9, "mean_absolute_difference_in_changes_between_members_as_percent_of_their_mean_size": 24.2}}}, {"quantity": "the tetragonal (P4₂/nmc) phase's energy over the polar phase's, in meV per formula unit", "methods_and_checks": ["DFT, from structures that the learned potential PET-MAD proposed. Each semilocal functional has its own relaxations, and any other method is a single point on those of r²SCAN+rVV10. The nearest checks against measurements follow, for r²SCAN+rVV10. The tetragonal phase's energy over the monoclinic's at 0 K, against the heats of that change in hot HfO2 and ZrO2: 28% too high on 2 values (mark 30%); the change is 98% off. This missed our marks. Whether the dopants with which one lab found a high remanent polarisation (Y, La, Sr, Ba, Nd, Sm and Er) favour polar over monoclinic HfO2, at 6.25%, more than those with a low one (Al, Ga, In, Mg, Co and Ni): 42 of 42 pairs go the right way. This met our marks. The order within either group wasn't tested. Which way HfO2's phases move with more Y, Sr, Ba, Mg or Ce, against experiment: 5 of 6 go the right way. This met our marks. The wrong one is Mg's."], "members": [{"member": "Hf0.5Zr0.5O2", "note": "Its own record lists a doubt. In r²SCAN, the tetragonal phase relaxed to a structure nearer to the polar phase. In PBEsol, the tetragonal phase relaxed to a structure nearer to the polar phase.", "r²SCAN+rVV10": 40.3, "LDA": 31.0, "HSE06": 37.7}, {"member": "HfO2", "note": "No value, as the tetragonal phase relaxed to a structure nearer to the polar phase."}, {"member": "ZrO2", "r²SCAN+rVV10": 15.9, "r²SCAN": 16.1, "PBEsol": 17.3, "LDA": 5.9, "HSE06": 16.2}], "agreement": {"margin": 2.0, "all methods": {"on_each_member's_sign": {"agree": 2, "disagree": 0}, "on_each_pair's_order": {"agree": 1, "disagree": 0}}, "LDA against r²SCAN+rVV10": {"on_each_member's_sign": {"agree": 2, "disagree": 0}, "on_each_pair's_order": {"agree": 1, "disagree": 0}, "mean_difference": -9.65, "mean_absolute_difference_as_percent_of_the_mean_size": 34.3, "mean_absolute_difference_in_changes_between_members_as_percent_of_their_mean_size": 2.9}, "HSE06 against r²SCAN+rVV10": {"on_each_member's_sign": {"agree": 2, "disagree": 0}, "on_each_pair's_order": {"agree": 1, "disagree": 0}, "mean_difference": -1.15, "mean_absolute_difference_as_percent_of_the_mean_size": 5.2, "mean_absolute_difference_in_changes_between_members_as_percent_of_their_mean_size": 11.9}}}, {"quantity": "the polar phase's gap, in eV", "methods_and_checks": ["DFT, from structures that the learned potential PET-MAD proposed. Each semilocal functional has its own relaxations, and any other method is a single point on those of r²SCAN+rVV10. The gap counts a defect's level. The nearest checks against measurements follow. The HSE06 gap, against a film of Hf0.5Zr0.5O2: 6% too high on 1 value (mark 10%). This met our marks."], "members": [{"member": "Hf0.5Zr0.5O2", "r²SCAN+rVV10": 2.81, "r²SCAN": 2.86, "PBEsol": 2.47, "LDA": 2.43, "HSE06": 3.85}, {"member": "HfO2", "r²SCAN+rVV10": 2.74, "r²SCAN": 2.78, "PBEsol": 2.41, "LDA": 2.37, "HSE06": 3.78}, {"member": "ZrO2", "r²SCAN+rVV10": 2.85, "r²SCAN": 2.89, "PBEsol": 2.5, "LDA": 2.46, "HSE06": 3.88}], "agreement": {"margin": 0.03, "all methods": {"on_each_member's_sign": {"agree": 3, "disagree": 0}, "on_each_pair's_order": {"agree": 2, "disagree": 0, "too_close_to_tell": 1}}, "r²SCAN against r²SCAN+rVV10": {"on_each_member's_sign": {"agree": 3, "disagree": 0}, "on_each_pair's_order": {"agree": 2, "disagree": 0, "too_close_to_tell": 1}, "mean_difference": 0.0433, "mean_absolute_difference_as_percent_of_the_mean_size": 1.5, "mean_absolute_difference_in_changes_between_members_as_percent_of_their_mean_size": 9.1}, "PBEsol against r²SCAN+rVV10": {"on_each_member's_sign": {"agree": 3, "disagree": 0}, "on_each_pair's_order": {"agree": 2, "disagree": 0, "too_close_to_tell": 1}, "mean_difference": -0.34, "mean_absolute_difference_as_percent_of_the_mean_size": 12.1, "mean_absolute_difference_in_changes_between_members_as_percent_of_their_mean_size": 18.2}, "LDA against r²SCAN+rVV10": {"on_each_member's_sign": {"agree": 3, "disagree": 0}, "on_each_pair's_order": {"agree": 2, "disagree": 0, "too_close_to_tell": 1}, "mean_difference": -0.38, "mean_absolute_difference_as_percent_of_the_mean_size": 13.6, "mean_absolute_difference_in_changes_between_members_as_percent_of_their_mean_size": 18.2}, "HSE06 against r²SCAN+rVV10": {"on_each_member's_sign": {"agree": 3, "disagree": 0}, "on_each_pair's_order": {"agree": 2, "disagree": 0, "too_close_to_tell": 1}, "mean_difference": 1.04, "mean_absolute_difference_as_percent_of_the_mean_size": 37.0, "mean_absolute_difference_in_changes_between_members_as_percent_of_their_mean_size": 9.1}}}, {"quantity": "the barrier to uniform reversal by the tetragonal structure, in meV per formula unit", "methods_and_checks": ["DFT, from structures that the learned potential PET-MAD proposed. Each semilocal functional has its own relaxations, and any other method is a single point on those of r²SCAN+rVV10. A barrier is its top over the starting state, so it leaves out the larger climb from any lower structure on the way. Barriers have no measured values. The nearest checks against measurements follow, for r²SCAN+rVV10. The steepest slope of a uniform reversal's energy against its polarisation, on the route where it's least, against the coercive fields along c of (111) HfO2 films with Ce, Y or Zr: 7.7 times as large on 5 values (mark 50%). This missed our marks. Films switch by nuclei and moving walls."], "members": [{"member": "Hf0.5Zr0.5O2", "r²SCAN+rVV10": 54.3, "r²SCAN": 51.2, "PBEsol": 51.7, "LDA": 50.4, "HSE06": 49.6}, {"member": "HfO2", "r²SCAN+rVV10": 75.1, "r²SCAN": 73.4, "PBEsol": 70.0, "LDA": 70.2, "HSE06": 67.9}, {"member": "ZrO2", "r²SCAN+rVV10": 36.0, "r²SCAN": 32.9, "PBEsol": 35.8, "LDA": 34.2, "HSE06": 33.9}], "agreement": {"margin": 2.0, "all methods": {"on_each_member's_sign": {"agree": 3, "disagree": 0}, "on_each_pair's_order": {"agree": 3, "disagree": 0}}, "r²SCAN against r²SCAN+rVV10": {"on_each_member's_sign": {"agree": 3, "disagree": 0}, "on_each_pair's_order": {"agree": 3, "disagree": 0}, "mean_difference": -2.63, "mean_absolute_difference_as_percent_of_the_mean_size": 4.8, "mean_absolute_difference_in_changes_between_members_as_percent_of_their_mean_size": 3.6}, "PBEsol against r²SCAN+rVV10": {"on_each_member's_sign": {"agree": 3, "disagree": 0}, "on_each_pair's_order": {"agree": 3, "disagree": 0}, "mean_difference": -2.63, "mean_absolute_difference_as_percent_of_the_mean_size": 4.8, "mean_absolute_difference_in_changes_between_members_as_percent_of_their_mean_size": 12.5}, "LDA against r²SCAN+rVV10": {"on_each_member's_sign": {"agree": 3, "disagree": 0}, "on_each_pair's_order": {"agree": 3, "disagree": 0}, "mean_difference": -3.53, "mean_absolute_difference_as_percent_of_the_mean_size": 6.4, "mean_absolute_difference_in_changes_between_members_as_percent_of_their_mean_size": 7.9}, "HSE06 against r²SCAN+rVV10": {"on_each_member's_sign": {"agree": 3, "disagree": 0}, "on_each_pair's_order": {"agree": 3, "disagree": 0}, "mean_difference": -4.67, "mean_absolute_difference_as_percent_of_the_mean_size": 8.5, "mean_absolute_difference_in_changes_between_members_as_percent_of_their_mean_size": 13.0}}}, {"quantity": "the barrier to uniform reversal across the cation planes, in meV per formula unit", "methods_and_checks": ["DFT, from structures that the learned potential PET-MAD proposed. Each semilocal functional has its own relaxations, and any other method is a single point on those of r²SCAN+rVV10. A barrier is its top over the starting state, so it leaves out the larger climb from any lower structure on the way. Barriers have no measured values. The nearest checks against measurements follow, for r²SCAN+rVV10. The steepest slope of a uniform reversal's energy against its polarisation, on the route where it's least, against the coercive fields along c of (111) HfO2 films with Ce, Y or Zr: 7.7 times as large on 5 values (mark 50%). This missed our marks. Films switch by nuclei and moving walls."], "members": [{"member": "Hf0.5Zr0.5O2", "r²SCAN+rVV10": 146.5, "r²SCAN": 159.5, "PBEsol": 149.5, "LDA": 145.6, "HSE06": 177.8}, {"member": "HfO2", "r²SCAN+rVV10": 163.6, "r²SCAN": 176.7, "PBEsol": 163.8, "LDA": 159.8, "HSE06": 193.2}, {"member": "ZrO2", "r²SCAN+rVV10": 128.3, "r²SCAN": 141.0, "PBEsol": 133.5, "LDA": 129.8, "HSE06": 161.3}], "agreement": {"margin": 2.0, "all methods": {"on_each_member's_sign": {"agree": 3, "disagree": 0}, "on_each_pair's_order": {"agree": 3, "disagree": 0}}, "r²SCAN against r²SCAN+rVV10": {"on_each_member's_sign": {"agree": 3, "disagree": 0}, "on_each_pair's_order": {"agree": 3, "disagree": 0}, "mean_difference": 12.9, "mean_absolute_difference_as_percent_of_the_mean_size": 8.9, "mean_absolute_difference_in_changes_between_members_as_percent_of_their_mean_size": 1.1}, "PBEsol against r²SCAN+rVV10": {"on_each_member's_sign": {"agree": 3, "disagree": 0}, "on_each_pair's_order": {"agree": 3, "disagree": 0}, "mean_difference": 2.8, "mean_absolute_difference_as_percent_of_the_mean_size": 1.9, "mean_absolute_difference_in_changes_between_members_as_percent_of_their_mean_size": 14.2}, "LDA against r²SCAN+rVV10": {"on_each_member's_sign": {"agree": 3, "disagree": 0}, "on_each_pair's_order": {"agree": 3, "disagree": 0}, "mean_difference": -1.07, "mean_absolute_difference_as_percent_of_the_mean_size": 1.4, "mean_absolute_difference_in_changes_between_members_as_percent_of_their_mean_size": 15.0}, "HSE06 against r²SCAN+rVV10": {"on_each_member's_sign": {"agree": 3, "disagree": 0}, "on_each_pair's_order": {"agree": 3, "disagree": 0}, "mean_difference": 31.3, "mean_absolute_difference_as_percent_of_the_mean_size": 21.4, "mean_absolute_difference_in_changes_between_members_as_percent_of_their_mean_size": 9.6}}}, {"quantity": "the barrier on the lowest free path found, in meV per formula unit", "methods_and_checks": ["DFT, from structures that the learned potential PET-MAD proposed. Each semilocal functional has its own relaxations, and any other method is a single point on those of r²SCAN+rVV10. A barrier is its top over the starting state, so it leaves out the larger climb from any lower structure on the way. On a free path the rows of atoms needn't reverse in step, so its barrier depends on the cell's size. The main method is r²SCAN+rVV10. The other methods have only the saddle that is highest in the main one. Barriers have no measured values. The nearest checks against measurements follow, for r²SCAN+rVV10. The steepest slope of a uniform reversal's energy against its polarisation, on the route where it's least, against the coercive fields along c of (111) HfO2 films with Ce, Y or Zr: 7.7 times as large on 5 values (mark 50%). This missed our marks. Films switch by nuclei and moving walls."], "members": [{"member": "Hf0.5Zr0.5O2", "note": "Its own record lists a doubt. In LDA no saddle was found near the free path's top, so it has no value there.", "r²SCAN+rVV10": 40.7, "r²SCAN": 41.1, "PBEsol": 39.7}, {"member": "HfO2", "r²SCAN+rVV10": 56.9, "PBEsol": 56.0, "LDA": 55.9}, {"member": "ZrO2", "r²SCAN+rVV10": 22.2, "r²SCAN": 19.6, "PBEsol": 23.4, "LDA": 22.0, "HSE06": 17.8}]}, {"quantity": "the polarisation that reverses by the tetragonal structure, in μC/cm²", "methods_and_checks": ["DFT, from structures that the learned potential PET-MAD proposed. Each semilocal functional has its own relaxations, and any other method is a single point on those of r²SCAN+rVV10. The nearest checks against measurements follow, for r²SCAN+rVV10. The polarisation by the tetragonal route, against spontaneous ones inferred from Y-doped HfO2 films: 12% off on 3 values (mark 20%). This met our marks. That polarisation, against √3 times the remanent one of (111) HfO2 films with Ce, Y or Zr: 2.1 times as large on 5 values (mark 20%); the changes are 46% off; 2 of 2 go the right way. This missed our marks. A remanent value counts only the part of a film that is polar and switches."], "members": [{"member": "Hf0.5Zr0.5O2", "r²SCAN+rVV10": 53.2, "r²SCAN": 50.7, "PBEsol": 53.7, "LDA": 56.2}, {"member": "HfO2", "r²SCAN+rVV10": 53.5, "r²SCAN": 51.2, "PBEsol": 53.7, "LDA": 56.5}, {"member": "ZrO2", "r²SCAN+rVV10": 52.9, "r²SCAN": 50.2, "PBEsol": 53.6, "LDA": 55.9}], "agreement": {"margin": 0.3, "all methods": {"on_each_member's_sign": {"agree": 3, "disagree": 0}, "on_each_pair's_order": {"agree": 0, "disagree": 0, "too_close_to_tell": 3}}, "r²SCAN against r²SCAN+rVV10": {"on_each_member's_sign": {"agree": 3, "disagree": 0}, "on_each_pair's_order": {"agree": 1, "disagree": 0, "too_close_to_tell": 2}, "mean_difference": -2.5, "mean_absolute_difference_as_percent_of_the_mean_size": 4.7, "mean_absolute_difference_in_changes_between_members_as_percent_of_their_mean_size": 66.7}, "PBEsol against r²SCAN+rVV10": {"on_each_member's_sign": {"agree": 3, "disagree": 0}, "on_each_pair's_order": {"agree": 0, "disagree": 0, "too_close_to_tell": 3}, "mean_difference": 0.467, "mean_absolute_difference_as_percent_of_the_mean_size": 0.9, "mean_absolute_difference_in_changes_between_members_as_percent_of_their_mean_size": 83.3}, "LDA against r²SCAN+rVV10": {"on_each_member's_sign": {"agree": 3, "disagree": 0}, "on_each_pair's_order": {"agree": 1, "disagree": 0, "too_close_to_tell": 2}, "mean_difference": 3.0, "mean_absolute_difference_as_percent_of_the_mean_size": 5.6, "mean_absolute_difference_in_changes_between_members_as_percent_of_their_mean_size": 0.0}}}, {"quantity": "the polarisation that reverses across the cation planes, in μC/cm²", "methods_and_checks": ["DFT, from structures that the learned potential PET-MAD proposed. Each semilocal functional has its own relaxations, and any other method is a single point on those of r²SCAN+rVV10. The nearest checks against measurements follow, for r²SCAN+rVV10. The polarisation by the tetragonal route, against spontaneous ones inferred from Y-doped HfO2 films: 12% off on 3 values (mark 20%). This met our marks. That polarisation, against √3 times the remanent one of (111) HfO2 films with Ce, Y or Zr: 2.1 times as large on 5 values (mark 20%); the changes are 46% off; 2 of 2 go the right way. This missed our marks. A remanent value counts only the part of a film that is polar and switches."], "members": [{"member": "Hf0.5Zr0.5O2", "r²SCAN+rVV10": 68.5, "r²SCAN": 70.3, "PBEsol": 68.3, "LDA": 67.7}, {"member": "HfO2", "r²SCAN+rVV10": 69.0, "r²SCAN": 70.7, "PBEsol": 68.8, "LDA": 68.2}, {"member": "ZrO2", "r²SCAN+rVV10": 67.9, "r²SCAN": 69.9, "PBEsol": 67.7, "LDA": 67.2}], "agreement": {"margin": 0.3, "all methods": {"on_each_member's_sign": {"agree": 3, "disagree": 0}, "on_each_pair's_order": {"agree": 3, "disagree": 0}}, "r²SCAN against r²SCAN+rVV10": {"on_each_member's_sign": {"agree": 3, "disagree": 0}, "on_each_pair's_order": {"agree": 3, "disagree": 0}, "mean_difference": 1.83, "mean_absolute_difference_as_percent_of_the_mean_size": 2.7, "mean_absolute_difference_in_changes_between_members_as_percent_of_their_mean_size": 27.3}, "PBEsol against r²SCAN+rVV10": {"on_each_member's_sign": {"agree": 3, "disagree": 0}, "on_each_pair's_order": {"agree": 3, "disagree": 0}, "mean_difference": -0.2, "mean_absolute_difference_as_percent_of_the_mean_size": 0.3, "mean_absolute_difference_in_changes_between_members_as_percent_of_their_mean_size": 0.0}, "LDA against r²SCAN+rVV10": {"on_each_member's_sign": {"agree": 3, "disagree": 0}, "on_each_pair's_order": {"agree": 3, "disagree": 0}, "mean_difference": -0.767, "mean_absolute_difference_as_percent_of_the_mean_size": 1.1, "mean_absolute_difference_in_changes_between_members_as_percent_of_their_mean_size": 9.1}}}]}